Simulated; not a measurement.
{"material": "amorphous SiO₂/largely crystalline HfO₂ with an oxide layer of 75% Po and 25% Ga", "family": "dipole layers between amorphous silica and largely crystalline hafnia", "design": {"dopant": "Po", "codopant": "Ga", "share": 25}, "added_cations_1e14_per_cm2": {"Ga": 1.81, "Po": 5.44}, "method": "Learned potentials made this structure. NEP89 quenched the two films, and PET-MAD relaxed them, and then, with every mass set to 25 u, melted the middle of the stack at 5000 K, held it at 3200 K for 4.5 ps, cooled it to 1400 K in 9 ps and then to 100 K, and relaxed it. r²SCAN at 500 eV (PAW, Γ point, dipole correction) then relaxed it for up to 12 steps, towards 0.12 eV/Å. Atoms tagged 0 stayed where the potentials put them, and those tagged 2 moved as one body. The undoped stacks' and crystalline oxides' values were calculated beforehand in the DFT code, with the same PAW files. A threshold shift is the vacuum step of a blank, which is the same stack with a layer of HfO₂, less this stack's.", "check_against_measurements": "This method missed its check: for six elements, differences between mean shifts were 0.32 V off, where 0.25 was allowed and predicting no change gives 0.44. That supports a large change's direction, and not its size. The other quantities are unchecked. No measured shift was compared for Ga. No measured shift was compared for Po.", "limits": "There is no silicon channel, gate metal or fixed charge, and the layer was put at the interface by hand. The potentials have no explicit long-range electrostatics. PET-MAD's energies favour large dipoles more than r²SCAN's do, so it probably exaggerates differences between layers. The slab's free faces can set its gap. The melt's height is fixed by an assumed volume for each oxide, which the added thickness mostly repeats.", "note": "This is one small glass. Its step scatters from glass to glass by 0.6 to 1.2 V, depending on the layer, so only the mean of many is a prediction. A state's shares are as the DFT code divides it among the atoms, and another division would give other shares.", "zero_of_the_shifts": "The blank only adds HfO₂ to HfO₂, which should shift nothing, yet its vacuum step lies 0.26 ± 0.05 V from that of the stack with no layer, for an unknown cause. So the zero of these shifts is unsure by about that much, and those from the blank were mostly more negative than the measured ones.", "threshold_shift_of_all_cells_V": {"mean": -0.705, "standard_error": 0.066, "cells": 123, "mean_from_the_stack_with_no_layer": -0.446}, "r2SCAN": {"vacuum_step_hafnia_less_silica_eV": -0.441, "slab_gap_eV": 2.47, "highest_filled_state_shares": {"O": 0.95, "Si": 0.0, "Hf": 0.05, "Po": 0.0, "Ga": 0.0}, "lowest_empty_state_shares": {"O": 0.45, "Si": 0.01, "Hf": 0.02, "Po": 0.52, "Ga": 0.0}, "threshold_shift_V": -1.486, "largest_force_left_eV_per_angstrom": 0.037, "dopants": {"Ga": {"effective_coordination_number": 3.97, "oxygen_bond_angstrom": 1.84, "share_of_its_oxygens_on_Si": 0.5, "share_of_its_oxygens_on_Hf": 0.25}, "Po": {"effective_coordination_number": 3.79, "oxygen_bond_angstrom": 2.091, "share_of_its_oxygens_on_Si": 0.32, "share_of_its_oxygens_on_Hf": 0.42}}, "Si_O_Si_bridges": 42, "oxygens_on_one_Si": 12, "O_O_bonds": 0}, "structure_from_the_learned_potentials": {"cell_angstrom": [10.5, 10.5, 29.0], "elements": "O O O O Si O O Si Si Si O O Si O O O O Si Si O O O O O Si Si O Si O O O O O Si Si Si O Si Si Si Si O O O O O O Si O O O O O O O O O O Si Si Si O O Si O O Si O O O Si O O O O O Hf O O Hf O O O O Hf O O O O O O O Hf O Hf O Hf O O Hf O O Hf Hf Hf Hf O Hf Hf O O Hf O O Hf O O O O O O Hf Hf O Hf O O O O O Hf Hf Hf O O Hf O Hf O O Hf O O O O O Po O O Po O O O Po O O Po O O Ga O O Ga O Po O Po", "tags": "10110100000110001001000101100101011111111000110110010101111011101001000121111222212212211111221112221112111221121212212121112112121222221221122211111111111111111111111", "positions_angstrom": [[1.572, 5.943, 10.631], [8.428, 9.501, 7.27], [1.256, 2.404, 9.467], [0.238, 9.531, 17.974], [6.46, 1.243, 5.793], [8.243, 6.746, 11.254], [7.334, 5.438, 5.51], [0.918, 10.482, 6.308], [5.293, 10.36, 8.038], [8.407, 6.592, 5.969], [3.147, 2.494, 5.876], [4.135, 2.606, 15.692], [7.235, 7.98, 11.084], [2.041, 4.934, 5.847], [6.105, 4.55, 7.76], [6.341, 0.931, 7.386], [4.847, 10.211, 9.592], [0.314, 2.493, 8.12], [7.405, 8.448, 7.965], [2.09, 9.829, 9.774], [0.814, 1.424, 7.03], [8.409, 8.034, 5.138], [5.873, 8.886, 7.577], [4.703, 5.366, 9.86], [0.693, 5.272, 6.714], [3.578, 9.436, 10.295], [3.018, 2.285, 18.167], [3.574, 0.929, 5.922], [9.287, 2.164, 8.513], [5.396, 2.85, 9.678], [3.861, 0.274, 7.397], [5.8, 0.86, 20.117], [2.281, 0.068, 5.41], [0.68, 9.374, 9.111], [1.946, 6.309, 12.17], [8.663, 5.193, 10.912], [5.78, 7.327, 11.385], [0.544, 6.348, 9.452], [9.152, 1.221, 9.819], [8.753, 2.742, 15.536], [3.161, 0.466, 12.792], [7.872, 6.982, 7.461], [10.147, 10.115, 5.359], [5.003, 0.852, 5.123], [7.396, 9.124, 12.256], [0.183, 7.918, 9.591], [0.218, 3.897, 7.379], [6.737, 2.741, 10.645], [2.072, 1.124, 11.788], [9.927, 5.966, 5.943], [1.153, 6.205, 7.942], [3.685, 7.832, 10.022], [7.592, 0.254, 5.133], [4.344, 1.404, 13.33], [3.555, 4.084, 7.887], [7.588, 1.349, 10.215], [3.8, 9.763, 11.871], [7.545, 4.142, 10.344], [1.081, 2.199, 11.097], [6.264, 4.364, 6.128], [4.434, 6.629, 10.81], [9.967, 1.737, 11.171], [9.114, 4.677, 12.334], [4.898, 4.13, 8.801], [9.751, 5.392, 9.701], [6.743, 2.852, 5.679], [3.355, 4.049, 6.261], [1.27, 3.506, 11.961], [0.94, 9.397, 7.512], [4.732, 4.597, 5.573], [8.635, 9.6, 5.661], [7.439, 8.563, 9.587], [4.436, 9.576, 22.061], [0.937, 8.177, 15.368], [5.736, 7.808, 20.014], [2.963, 4.315, 20.205], [6.814, 6.086, 19.756], [7.205, 0.83, 23.821], [1.907, 9.575, 21.855], [0.665, 2.577, 23.443], [7.204, 7.833, 23.833], [8.662, 4.221, 16.302], [7.204, 4.326, 23.827], [4.761, 4.331, 23.869], [9.543, 0.978, 18.403], [4.761, 7.825, 23.872], [4.44, 2.579, 22.056], [3.05, 6.318, 18.163], [1.1, 5.653, 13.41], [5.603, 2.279, 18.045], [8.158, 9.793, 17.997], [10.181, 9.709, 12.455], [5.91, 2.577, 23.45], [9.683, 9.576, 22.064], [9.572, 4.298, 18.576], [8.268, 4.388, 20.275], [1.697, 2.665, 19.712], [4.763, 0.829, 23.872], [7.156, 6.086, 21.872], [5.908, 9.576, 23.453], [9.889, 2.835, 14.348], [8.207, 5.921, 18.287], [4.353, 0.754, 18.719], [0.659, 6.077, 23.446], [6.832, 2.685, 19.789], [7.244, 5.958, 16.449], [9.018, 9.641, 14.687], [3.322, 7.827, 22.341], [5.904, 6.078, 23.453], [5.777, 4.4, 19.541], [8.285, 2.632, 18.496], [8.569, 7.829, 22.354], [0.549, 7.834, 19.918], [7.154, 9.578, 21.868], [1.765, 6.045, 19.673], [4.439, 6.079, 22.053], [10.017, 4.331, 23.874], [6.352, 9.847, 15.338], [1.958, 7.83, 23.819], [0.56, 0.837, 19.849], [9.685, 6.081, 22.06], [9.618, 7.757, 18.405], [1.574, 9.571, 19.753], [3.063, 0.772, 20.258], [3.325, 4.328, 22.338], [3.796, 8.502, 16.028], [8.359, 0.686, 20.17], [1.911, 2.58, 21.855], [0.208, 6.063, 18.157], [1.958, 4.324, 23.812], [4.307, 7.848, 18.489], [3.326, 0.827, 22.338], [8.572, 4.329, 22.353], [10.018, 0.829, 23.872], [9.687, 2.581, 22.06], [0.663, 9.575, 23.445], [8.325, 7.907, 20.037], [8.575, 0.828, 22.35], [1.958, 0.825, 23.809], [8.554, 7.646, 16.475], [6.937, 9.605, 19.727], [1.908, 6.084, 21.859], [10.016, 7.825, 23.877], [7.16, 2.583, 21.866], [9.128, 1.401, 16.386], [0.494, 4.358, 20.008], [2.056, 9.728, 16.055], [3.583, 6.195, 12.158], [5.48, 9.624, 18.245], [5.18, 8.518, 14.41], [5.852, 6.605, 17.762], [2.95, 9.618, 18.202], [9.914, 10.332, 9.504], [5.476, 3.03, 14.091], [3.083, 7.9, 20.198], [0.29, 2.678, 18.152], [8.528, 0.257, 13.034], [7.293, 2.278, 14.796], [1.54, 7.885, 12.43], [0.066, 4.076, 13.194], [6.5, 2.485, 12.191], [2.487, 10.192, 14.052], [7.927, 9.378, 16.2], [5.934, 4.466, 15.961], [10.365, 7.955, 13.625], [6.354, 6.992, 14.879], [4.423, 3.822, 17.354]]}, "structure_after_r2SCAN": {"cell_angstrom": [10.5, 10.5, 29.0], "elements": "O O O O Si O O Si Si Si O O Si O O O O Si Si O O O O O Si Si O Si O O O O O Si Si Si O Si Si Si Si O O O O O O Si O O O O O O O O O O Si Si Si O O Si O O Si O O O Si O O O O O Hf O O Hf O O O O Hf O O O O O O O Hf O Hf O Hf O O Hf O O Hf Hf Hf Hf O Hf Hf O O Hf O O Hf O O O O O O Hf Hf O Hf O O O O O Hf Hf Hf O O Hf O Hf O O Hf O O O O O Po O O Po O O O Po O O Po O O Ga O O Ga O Po O Po", "tags": "10110100000110001001000101100101011111111000110110010101111011101001000121111222212212211111221112221112111221121212212121112112121222221221122211111111111111111111111", "positions_angstrom": [[1.56, 5.89, 10.605], [8.428, 9.501, 7.27], [1.268, 2.425, 9.442], [0.122, 9.406, 17.67], [6.46, 1.243, 5.793], [8.161, 6.726, 11.189], [7.334, 5.438, 5.51], [0.918, 10.482, 6.308], [5.293, 10.36, 8.038], [8.407, 6.592, 5.969], [3.147, 2.494, 5.876], [3.977, 2.515, 15.523], [7.183, 7.984, 11.048], [2.041, 4.934, 5.847], [6.105, 4.55, 7.76], [6.341, 0.931, 7.386], [4.834, 10.189, 9.588], [0.314, 2.493, 8.12], [7.405, 8.448, 7.965], [2.078, 9.821, 9.748], [0.814, 1.424, 7.03], [8.409, 8.034, 5.138], [5.873, 8.886, 7.577], [4.694, 5.334, 9.888], [0.693, 5.272, 6.714], [3.556, 9.393, 10.248], [2.845, 2.17, 17.92], [3.574, 0.929, 5.922], [9.287, 2.164, 8.513], [5.396, 2.828, 9.636], [3.861, 0.274, 7.397], [5.618, 0.741, 19.882], [2.281, 0.068, 5.41], [0.666, 9.363, 9.104], [1.886, 6.272, 12.155], [8.635, 5.195, 10.851], [5.715, 7.36, 11.35], [0.538, 6.342, 9.44], [9.149, 1.206, 9.8], [8.622, 2.631, 15.353], [3.153, 0.425, 12.717], [7.872, 6.982, 7.461], [10.147, 10.115, 5.359], [5.003, 0.852, 5.123], [7.404, 9.112, 12.203], [0.18, 7.91, 9.598], [0.218, 3.897, 7.379], [6.746, 2.732, 10.596], [2.138, 1.138, 11.679], [9.927, 5.966, 5.943], [1.153, 6.205, 7.942], [3.647, 7.793, 9.938], [7.592, 0.254, 5.133], [4.448, 1.246, 13.189], [3.555, 4.084, 7.887], [7.59, 1.32, 10.201], [3.732, 9.655, 11.836], [7.573, 4.113, 10.26], [1.091, 2.185, 11.058], [6.264, 4.364, 6.128], [4.382, 6.624, 10.787], [9.979, 1.726, 11.137], [9.116, 4.752, 12.292], [4.898, 4.13, 8.801], [9.733, 5.406, 9.658], [6.743, 2.852, 5.679], [3.355, 4.049, 6.261], [1.265, 3.476, 11.945], [0.94, 9.397, 7.512], [4.732, 4.597, 5.573], [8.635, 9.6, 5.661], [7.431, 8.589, 9.573], [4.248, 9.47, 21.797], [0.836, 8.093, 15.173], [5.55, 7.698, 19.774], [2.803, 4.197, 19.899], [6.658, 5.991, 19.508], [7.017, 0.724, 23.556], [1.719, 9.469, 21.591], [0.477, 2.471, 23.179], [7.017, 7.727, 23.568], [8.559, 4.128, 16.052], [7.017, 4.22, 23.563], [4.574, 4.225, 23.605], [9.373, 0.871, 18.17], [4.574, 7.719, 23.608], [4.253, 2.473, 21.792], [2.913, 6.189, 17.902], [1.056, 5.59, 13.385], [5.432, 2.169, 17.818], [8.025, 9.642, 17.774], [10.165, 9.756, 12.432], [5.722, 2.471, 23.185], [9.496, 9.47, 21.8], [9.418, 4.195, 18.336], [8.08, 4.277, 20.002], [1.522, 2.548, 19.467], [4.575, 0.723, 23.608], [6.968, 5.98, 21.608], [5.721, 9.47, 23.189], [9.712, 2.69, 14.106], [8.07, 5.831, 18.033], [4.2, 0.649, 18.484], [0.472, 5.971, 23.181], [6.681, 2.56, 19.527], [7.085, 5.85, 16.213], [8.896, 9.616, 14.574], [3.134, 7.721, 22.076], [5.717, 5.972, 23.189], [5.623, 4.299, 19.202], [8.116, 2.524, 18.209], [8.381, 7.723, 22.09], [0.356, 7.726, 19.647], [6.967, 9.472, 21.604], [1.607, 5.93, 19.409], [4.251, 5.973, 21.789], [9.829, 4.225, 23.61], [6.187, 9.704, 15.141], [1.77, 7.724, 23.555], [0.371, 0.706, 19.592], [9.497, 5.975, 21.796], [9.458, 7.622, 18.152], [1.401, 9.456, 19.518], [2.876, 0.655, 19.99], [3.137, 4.222, 22.073], [3.617, 8.393, 15.85], [8.159, 0.606, 19.899], [1.724, 2.474, 21.591], [0.072, 5.941, 17.887], [1.77, 4.218, 23.548], [4.147, 7.737, 18.232], [3.139, 0.721, 22.074], [8.385, 4.223, 22.088], [9.83, 0.723, 23.608], [9.5, 2.475, 21.796], [0.476, 9.469, 23.18], [8.143, 7.784, 19.774], [8.387, 0.722, 22.085], [1.77, 0.719, 23.544], [8.428, 7.513, 16.166], [6.756, 9.486, 19.49], [1.721, 5.978, 21.595], [9.828, 7.719, 23.612], [6.972, 2.477, 21.602], [9.057, 1.292, 16.158], [0.323, 4.254, 19.768], [1.866, 9.666, 15.926], [3.534, 6.224, 12.147], [5.323, 9.518, 17.994], [4.978, 8.409, 14.254], [5.721, 6.532, 17.522], [2.781, 9.517, 17.947], [9.902, 10.316, 9.488], [5.361, 2.952, 14.03], [2.892, 7.795, 19.918], [0.128, 2.574, 17.919], [8.482, 0.255, 12.969], [7.146, 2.123, 14.699], [1.431, 7.838, 12.358], [0.018, 4.02, 13.136], [6.522, 2.576, 12.14], [2.399, 10.274, 13.984], [7.744, 9.235, 16.0], [5.794, 4.337, 15.842], [10.242, 7.944, 13.489], [6.107, 6.859, 14.67], [4.233, 3.729, 17.226]]}, "run_times": ["melt and quench of 2 cells with the learned potential PET-MAD, 64 runs (167 atoms): 2,151 to 11,276 s each on 4 vCPUs (AMD EPYC, Intel Xeon).", "r²SCAN relaxation, 127 runs (167 atoms): 520 to 3,984 s each on 16 vCPUs (AMD EPYC, Intel Xeon).", "HSE06 single point, 4 runs (167 atoms): 663 to 1,108 s each on 16 vCPUs (AMD EPYC, Intel Xeon)."]}